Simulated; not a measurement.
{"formula": "ZrO2", "space_group": "P2_1/c", "property": "a dopant's or impurity's charge states, levels and formation energy", "of": {"defect": "Al on Zr's site"}, "series": ["Guests on Zr's site in ZrO2 (P2_1/c)", "Al on Zr's site in different crystals"], "results": {"r²SCAN": {"method": {"name": "r²SCAN supercell at one k-point, searched from several starting structures in PBEsol, with more supplied afterwards, corrected for its size, and set against HSE06's band edges, with the energies of the states that are stable or nearly so from a larger supercell of 144 atoms", "program": "VASP 6.6.1 for the supercells and the alignment of the band edges, and our DFT code for the host's permittivities, gap in HSE06 and competing phases, with our own scripts for the search, the relaxations and the size correction", "known_error": "As it's run here, 23 levels of single acceptors were 0.20 eV from measured ones on average, or 48% of their mean depth, and mostly too deep. It gave no value for 1 more, which may be the harder ones. The tests of the method as it's run here weren't blind: the calculation, and our rules for which values count, were refined after results on those cases had been seen, though nothing was fitted to them. With earlier builds and no larger supercell, a blind test missed our pass mark on 15 acceptors, whose depths were 0.20 eV from measured ones on average (75% of the mean depth), and mostly too large. Formation energies were checked only for 8 interstitial 3d metals in Si, and were 0.43 eV (16%) from measured ones on average, and mostly too low.", "formation_energies": "They are VASP's, all raised by 0.04 eV, which is our DFT code's difference from it on single points at a charge of −1, each with its own elements. That is because VASP's PAW files here are lighter."}, "values": {"host_band_gap_in_HSE06_eV": 5.21, "stable_charges": [1, -1], "further_charges_may_be_stable": true, "transition_levels": [{"charges": "+1/-1", "above_valence_band_eV": 1.14, "below_conduction_band_eV": 4.07}], "formation_energy_with_fermi_level_at_valence_band_top_eV": {"+1": 1.6, "0": 2.91, "-1": 3.88}, "formation_energy_with_fermi_level_in_mid_gap_eV": 1.27, "growth_for_these_energies": {"favours_the_defect": "most", "chemical_potentials_from_elements_at_0_K_eV": {"Al": -6.62, "Zr": -9.04}, "in_equilibrium_with": ["O₂ gas at 1000 K and 1 bar", "solid Al₂O₃ from the Materials Project"]}}, "bader_charges": {"method": "Bader's partition of r²SCAN's density in our DFT code, on VASP's structures and spins, in units of e. They are usually much smaller than formal charges.", "by_the_cell's_charge": {"+2": {"guest": 2.59, "atom_that_it_replaces": 2.69, "nearest_neighbours": [{"element": "O", "count": 5, "mean_charge": -1.27, "in_the_perfect_crystal": -1.36}]}, "+1": {"guest": 2.6, "atom_that_it_replaces": 2.69, "nearest_neighbours": [{"element": "O", "count": 5, "mean_charge": -1.31, "in_the_perfect_crystal": -1.34}]}, "−1": {"guest": 2.59, "atom_that_it_replaces": 2.69, "nearest_neighbours": [{"element": "O", "count": 6, "mean_charge": -1.43, "in_the_perfect_crystal": -1.34}]}}}, "second_code": {"method": "Our DFT code repeated the stable states in r²SCAN as single points on VASP's structures and spins, with its own PAW files and its own energies of the elements. It then searched each for a lower electronic state, with the spin free and the atoms held. The structures, the band edges, any change in a larger supercell and any hydrogen-like estimate are taken from the first calculation, so those aren't checked.", "levels_above_valence_band": {"(+1/−1)": {"VASP_eV": 1.14, "dft_eV": 1.16, "difference_as_percent_of_the_gap": 0.4}}, "formation_energy_from_the_elements_in_mid_gap": {"VASP_eV": 3.66, "dft_eV": 3.7, "difference_as_percent": 1.1}, "search_by_charge": {"+2": "It found no state more than 0.05 eV lower.", "+1": "It found no state more than 0.05 eV lower.", "−1": "It found no state more than 0.05 eV lower."}}, "g0w0": {"method": "Our DFT code ran G₀W₀ from r²SCAN, without spin–orbit coupling, on the host's own cell, with a k-mesh of 3×3×3, and on the defect's closed shells, with the supercell's 72 sites and one k-point. A closed shell's quasiparticle gives the level with the atoms held, and our own code corrects that for the cell's size, taking its charge as a point. VASP's energy of the relaxation that follows is added where an electron leaves, and subtracted where one arrives. A level that takes several electrons at once is the mean of its steps. These levels weren't converged in the cell's size or checked against measurements, and a d or f level can depend strongly on the functional from which G₀W₀ starts.", "host's_gap_eV": 5.5, "levels": {"(+1/−1)": {"r²SCAN's_level_as_percent_of_HSE06's_gap": 22, "no_value_in_G₀W₀": "Some of the charge went to a band."}}}}, "HSE06": {"method": {"name": "HSE06 supercell at one k-point, with the atoms relaxed from where r²SCAN left them after a search in PBEsol, and from the structures that were supplied afterwards, and corrected for its size, with r²SCAN's changes of energy in a larger supercell of 144 atoms", "program": "Our DFT code, after the semilocal runs in VASP 6.6.1, with our own scripts for the search, the relaxations and the size correction", "known_error": "As it's run here, 22 levels of single acceptors were 0.12 eV from measured ones on average, or 29% of their mean depth. It gave no value for 2 more, which may be the harder ones. The tests of the method as it's run here weren't blind: the calculation, and our rules for which values count, were refined after results on those cases had been seen, though nothing was fitted to them."}, "values": {"host_band_gap_eV": 5.29, "stable_charges": [1, -1], "further_charges_may_be_stable": true, "transition_levels": [{"charges": "+1/-1", "above_valence_band_eV": 1.32, "below_conduction_band_eV": 3.96}]}}, "DD-RSH-CAM": {"method": {"name": "DD-RSH-CAM supercell at one k-point, with the atoms relaxed from where r²SCAN left them after a search in PBEsol, and from the structures that were supplied afterwards, and corrected for its size, with r²SCAN's changes of energy in a larger supercell of 144 atoms", "program": "Our DFT code, after the semilocal runs in VASP 6.6.1, with our own scripts for the search, the relaxations and the size correction", "known_error": "As it's run here, 20 levels of single acceptors were 0.53 eV from measured ones on average, or 122% of their mean depth, and mostly too deep. We count that as a miss. It gave no value for 4 more, which may be the harder ones. The tests of the method as it's run here weren't blind: the calculation, and our rules for which values count, were refined after results on those cases had been seen, though nothing was fitted to them."}, "values": {"host_band_gap_eV": 6.33, "stable_charges": [1, -1], "further_charges_may_be_stable": true, "transition_levels": [{"charges": "+1/-1", "above_valence_band_eV": 2.08, "below_conduction_band_eV": 4.25}]}}}, "agreement": "The functionals r²SCAN, HSE06 and DD-RSH-CAM agree that this defect can turn positive (a donor level) or negative (an acceptor level), and that it is stable at a charge of +1 and −1. A level counts here however deep it is, and needn't dope the crystal. Further charges may be stable in each. The one level that can be compared is (+1/−1): r²SCAN, HSE06 and DD-RSH-CAM put it 22%, 25% and 33% of the way up their gaps, and differ by 11% of the gap. These results aren't independent: they share the structures that were supplied, the hybrids otherwise start from r²SCAN's structures and spins, or from each other's, and try no other charge, and r²SCAN takes HSE06's band edges.", "formation_energy_from_the_elements_in_mid_gap": {"about": "The guest comes from its element at 0 K, and any atom that it replaces returns to its own, so no compound limits their chemical potentials. The Fermi level is in the middle of HSE06's gap, and each method has its own lowest charge there. The elements have r²SCAN's structures and magnetic orders in each method, but for weak moments and moves worth under 0.05 eV, and any change that r²SCAN found in a larger supercell is added in each. Unless it's noted otherwise, the r²SCAN and rev-vdW-DF2 values are VASP's, shifted by our DFT code's difference from it on single points in r²SCAN. The HSE06 value comes from the same code and supercells as its levels, with no dispersion forces. The rev-vdW-DF2 value comes from single points in VASP on r²SCAN's structures and spins, at each charge within 0.5 eV of the lowest in r²SCAN. HSE06's and rev-vdW-DF2's formation energies haven't been checked against measurements. HSE06's value rests on elemental Zr, and a hybrid is poorly suited to a metal with partly filled d bands.", "r²SCAN": {"program": "VASP, shifted towards our DFT code", "charge": -1, "energy_eV": 3.7}, "HSE06": {"program": "our DFT code", "charge": -1, "energy_eV": 3.82, "by_charge_with_fermi_level_at_valence_band_top_eV": {"+1": 3.82, "−1": 6.46}}, "rev-vdW-DF2": {"program": "VASP, shifted towards our DFT code", "charge": -1, "energy_eV": 3.33}, "agreement": {"on_the_sign": "they agree", "spread_eV": 0.49, "spread_as_percent_of_the_mean_size": 14}}, "explaining_quantities": {"about": "These are for the first supercell, and the charges that came out stable, except those whose energy is only an estimate. Each functional relaxes from the last one's structure, and stops once it's predicted to gain under 8 meV more (16 in r²SCAN, after its first step), so distances may be a few hundredths of an Å off its own minimum, or still the last one's. One k-point can split bonds that should be equal, by as much as 6% for a soft centre in a narrow gap, and so a splitting of that size doesn't show a real distortion. A guest's move off its site may be false too. Orbitals are Kohn–Sham ones at the supercell's one k-point, which misses the band edges, and count from that functional's own valence-band top with no correction for the cell's charge, so they aren't transition levels. The nearest atoms needn't all be bonded.", "host_band_edges_on_r²SCAN's_structure_with_the_mean_potentials_aligned": {"r²SCAN": {"valence_band_top_eV": 0.0, "conduction_band_bottom_eV": 4.15}, "HSE06": {"valence_band_top_eV": -0.7, "conduction_band_bottom_eV": 4.51}}, "host_static_permittivity_in_r²SCAN_principal_values": [16.5, 21.0, 22.8], "r²SCAN": {"moments_and_shares": "within VASP's atomic spheres", "nearest_atoms_of_the_replaced_atom_Å": {"O": [2.06, 2.07, 2.15, 2.16, 2.17, 2.26, 2.26]}, "by_charge": {"+2": {"is_settled": false, "nearest_atoms_Å": {"O": [1.84, 1.84, 1.88, 1.89, 1.93, 2.59, 2.67]}, "guest_off_its_site_Å": 0.68, "largest_move_of_a_host_atom_Å": 1.4, "the_cell's_moment_μB": 1, "moment_on_the_guest_μB": 0.0, "highest_filled_orbital": {"eV": -0.02, "percent_on_the_guest": 0}, "lowest_empty_orbital": {"eV": 1.14, "percent_on_the_guest": 0}}, "+1": {"nearest_atoms_Å": {"O": [1.83, 1.87, 1.9, 1.91, 1.99, 2.3, 2.75]}, "guest_off_its_site_Å": 0.45, "largest_move_of_a_host_atom_Å": 1.12, "the_cell's_moment_μB": 0, "highest_filled_orbital": {"eV": -0.06, "percent_on_the_guest": 0}, "lowest_empty_orbital": {"eV": 3.64, "percent_on_the_guest": 0}}, "-1": {"no_atom_moved_in_this_functional": true, "nearest_atoms_Å": {"O": [1.87, 1.94, 1.97, 2.05, 2.09, 2.14, 2.82]}, "guest_off_its_site_Å": 0.25, "largest_move_of_a_host_atom_Å": 0.32, "the_cell's_moment_μB": 0, "highest_filled_orbital": {"eV": 0.05, "percent_on_the_guest": 0}, "lowest_empty_orbital": {"eV": 4.33, "percent_on_the_guest": 0}}}}, "HSE06": {"moments_and_shares": "Hirshfeld's and Voronoi's, in our DFT code", "nearest_atoms_of_the_replaced_atom_Å": {"O": [2.06, 2.06, 2.15, 2.15, 2.17, 2.26, 2.27]}, "by_charge": {"+2": {"is_settled": false, "nearest_atoms_Å": {"O": [1.82, 1.83, 1.9, 1.9, 1.93, 2.61, 2.73]}, "guest_off_its_site_Å": 0.73, "largest_move_of_a_host_atom_Å": 1.44, "the_cell's_moment_μB": 1, "moment_on_the_guest_μB": 0.01, "highest_filled_orbital": {"eV": -0.01, "percent_on_the_guest": 0}, "lowest_empty_orbital": {"eV": 2.59, "percent_on_the_guest": 1}}, "+1": {"nearest_atoms_Å": {"O": [1.83, 1.87, 1.91, 1.91, 2.0, 2.34, 2.75]}, "guest_off_its_site_Å": 0.46, "largest_move_of_a_host_atom_Å": 1.14, "the_cell's_moment_μB": 0, "highest_filled_orbital": {"eV": -0.07, "percent_on_the_guest": 0}, "lowest_empty_orbital": {"eV": 5.39, "percent_on_the_guest": 1}}, "-1": {"nearest_atoms_Å": {"O": [1.87, 1.93, 1.97, 2.04, 2.09, 2.16, 2.84]}, "guest_off_its_site_Å": 0.25, "largest_move_of_a_host_atom_Å": 0.33, "the_cell's_moment_μB": 0, "highest_filled_orbital": {"eV": 0.03, "percent_on_the_guest": 0}, "lowest_empty_orbital": {"eV": 5.48, "percent_on_the_guest": 0}}}}, "DD-RSH-CAM": {"moments_and_shares": "Hirshfeld's and Voronoi's, in our DFT code", "nearest_atoms_of_the_replaced_atom_Å": {"O": [2.05, 2.07, 2.14, 2.14, 2.16, 2.27, 2.29]}, "by_charge": {"+2": {"is_settled": false, "nearest_atoms_Å": {"O": [1.81, 1.82, 1.9, 1.91, 1.92, 2.63, 2.74]}, "guest_off_its_site_Å": 0.74, "largest_move_of_a_host_atom_Å": 1.51, "the_cell's_moment_μB": 1, "moment_on_the_guest_μB": 0.01, "highest_filled_orbital": {"eV": 0.01, "percent_on_the_guest": 0}, "lowest_empty_orbital": {"eV": 4.13, "percent_on_the_guest": 1}}, "+1": {"nearest_atoms_Å": {"O": [1.82, 1.86, 1.91, 1.91, 1.99, 2.32, 2.74]}, "guest_off_its_site_Å": 0.47, "largest_move_of_a_host_atom_Å": 1.16, "the_cell's_moment_μB": 0, "highest_filled_orbital": {"eV": -0.07, "percent_on_the_guest": 0}, "lowest_empty_orbital": {"eV": 6.51, "percent_on_the_guest": 0}}, "-1": {"nearest_atoms_Å": {"O": [1.86, 1.91, 1.97, 2.02, 2.09, 2.21, 2.86]}, "guest_off_its_site_Å": 0.25, "largest_move_of_a_host_atom_Å": 0.36, "the_cell's_moment_μB": 0, "highest_filled_orbital": {"eV": 0.02, "percent_on_the_guest": 0}, "lowest_empty_orbital": {"eV": 6.53, "percent_on_the_guest": 0}}}}}, "structure": {"host": {"relaxed_in": "r²SCAN", "relaxed_by": "our DFT code", "cell": {"a": 5.153, "b": 5.225, "c": 5.33, "beta": 99.41}, "sites": [["Zr", "4e", 0.2239, 0.0421, 0.2903], ["O", "4e", 0.0504, 0.7427, 0.5221], ["O", "4e", 0.4311, 0.167, 0.6554]], "starting_structure": "a measured one from the Crystallography Open Database"}, "defect_in_r²SCAN": {"supercell_vectors_Å": [[6.014, -5.225, -5.27], [6.014, 5.225, -5.27], [3.43, 0.0, 10.51]], "the_16_nearest_atoms_from_the_guest_by_charge_Å": {"+2, not settled": [["O", -0.91, 1.21, 1.03], ["O", -0.1, -1.31, -1.28], ["O", 1.86, 0.28, -0.06], ["O", -0.41, -1.37, 1.24], ["O", -0.43, 1.16, -1.48], ["O", 2.02, 1.52, -0.58], ["O", 1.4, 0.73, 2.15], ["O", -2.78, -0.96, 0.41], ["Zr", -1.6, -2.53, -0.33], ["Zr", -2.05, -0.32, 2.3], ["Zr", -1.15, -0.29, -2.96], ["Zr", -1.59, 2.77, -0.33], ["Zr", 0.28, 2.33, 2.67], ["Zr", 1.04, 2.33, -2.57], ["O", -2.32, -1.85, -2.28], ["O", -3.31, 1.66, -0.65]], "+1": [["O", 1.67, -0.75, -0.01], ["O", -1.05, -1.2, 0.98], ["O", 0.15, 1.49, -1.17], ["O", 0.73, 1.01, 1.45], ["O", -0.7, -1.01, -1.57], ["O", -1.67, 1.41, 0.73], ["O", -1.11, 1.55, -1.99], ["Zr", 2.46, -0.07, 1.9], ["Zr", -2.22, -2.24, -0.67], ["Zr", -2.67, -0.04, 1.94], ["O", 1.29, -1.57, 2.66], ["Zr", -0.43, 2.48, 2.29], ["O", -3.48, -0.82, 0.11], ["Zr", -0.4, -2.72, 2.35], ["O", 1.21, -3.38, -0.98], ["Zr", 2.91, -2.23, -0.69]], "-1": [["O", 1.56, -1.03, 0.11], ["O", 0.65, 0.7, 1.69], ["O", 0.94, 1.48, -0.9], ["O", -1.59, 1.1, 0.68], ["O", -0.78, -1.21, -1.52], ["O", -1.16, -1.47, 1.04], ["O", -1.44, 1.32, -2.05], ["Zr", 2.37, -0.36, 2.0], ["Zr", -0.54, 2.21, 2.38], ["Zr", -2.3, -2.45, -0.62], ["Zr", -2.78, -0.38, 2.0], ["O", 1.17, -1.88, 2.74], ["Zr", -2.31, 2.63, -0.63], ["Zr", 0.28, 2.2, -2.82], ["O", 3.45, 1.19, 0.77], ["O", -3.58, -1.04, 0.14]]}}}, "notes": {"on all the methods": ["Charges from +2 to −1 were calculated, in a supercell of 72 atoms whose images lie 9.6 Å apart. There, at one mean-value k-point, away from Γ, VASP relaxed 50 defect structures with PBEsol, and then, with r²SCAN, the best at each charge that the defect held. A relaxation stops, often at its first step in the second functional, once it is predicted to gain under 4 meV more in the first or 8 meV in the second (16 after its first step), and that gain is counted. One that runs out of steps may have up to 50 meV left. The size correction (after Kumagai and Oba) uses a static permittivity of 17 to 23 by axis. Of the structures in PBEsol, 20 began from random distortions, at charges of +1, 0 and −1, and one of these came to no usable end. Where PBEsol left other forms near the best there, the lowest few were relaxed in r²SCAN too. That stage found no clearly lower state that is counted. After all that, one more structure was supplied, since other runs of ours suggested a lower state or a further stable charge. At +2 there was one from a separate search of ours for the same defect, in r²SCAN and HSE06, whose moves of the atoms were copied from a wider supercell. That one was relaxed in r²SCAN in the first supercell and, if it was sound there, in the larger one, which decides. At +2 it gave the only state that the defect holds by itself in r²SCAN. This study's search in PBEsol hadn't reached +2. No such find was supplied at other charges, whose changes in the larger supercell stay as they were.", "This Al has no valence electron left to give once the defect's charge is −1, so at +1 the further holes are on the host's atoms.", "Only the nearest neighbours are listed, so longer bonds may be left out.", "Every value leaves out spin–orbit coupling, which in r²SCAN hardly changes the host's gap.", "The host was relaxed with its symmetry kept. On a coarser k-mesh that both codes took, VASP's gap with the supercell's PAW files differs from our DFT code's in HSE06 by +0.003 eV (+0.1%), and in DD-RSH-CAM by +0.014 eV (+0.2%).", "DD-RSH-CAM's share of exact exchange comes from the electronic permittivity in r²SCAN, and wasn't made self-consistent. Fitted to the screening in the random-phase approximation on r²SCAN's bands, its inverse range is 1.47 Å⁻¹.", "The search can still miss a lower structure. In 91 settled defects of a random sample, twelve further random starting structures at each charge that they held lowered the least energy at some Fermi level by over 0.1 eV in 11, in r²SCAN's first supercell. The median of those falls was 0.4 eV (17% of the gap), and the largest 1.9 eV. Counting unstable charges too, 27 of 424 states fell by over 0.1 eV. This record's values include no such further random structures.", "To scale any error here, 0.1 eV is 1.9% of this crystal's gap in HSE06. The tests and other runs of ours that the methods' notes cite mostly used earlier builds of the programs."], "on r²SCAN": ["Aligned by the mean electrostatic potential, HSE06's valence-band top lies 0.70 eV below r²SCAN's, and its conduction-band bottom 0.36 eV above r²SCAN's, whose gap is 4.15 eV with the supercell's settings. Unless it is said below, a deep level stays put while those edges move, so its depth changes by that edge's shift.", "With r²SCAN, VASP also relaxed the states that are stable or nearly so in a larger supercell, of 144 atoms whose images lie 12.5 Å apart, and corrected them likewise. That changed their energies by −0.01 eV at +2, +0.06 eV at +1, +0.02 eV at 0 and +0.03 eV at −1. The results include those changes, while the structures and the relaxation that follows a capture are the first cell's. Any other charge takes the change of the nearest one that was repeated. Counting from the valence-band top, the first cell alone gave (+2/+1) at 0.59 eV; (+1/−1) at 1.15 eV. Not all of that is settled.", "The level (+1/−1) takes more than one electron at once (negative U), and there the charge 0 lies 0.18 eV higher.", "At a charge of −1, it has 6 O at 1.87 to 2.14 Å, where Zr had 7 O at 2.05 to 2.27 Å (of which 1 O is now 2.82 Å away), and lies 0.3 Å off the site. At a charge of +1, it has 6 O at 1.83 to 2.30 Å, where Zr had 7 O at 2.05 to 2.27 Å (of which 1 O is now 2.75 Å away), and lies 0.5 Å off the site, and one O atom has moved 1.1 Å off its site, and two O have formed a bond of 1.51 Å. At a charge of +2, with one unpaired electron and 89% of the atoms' spin on three O, it has 5 O at 1.84 to 1.93 Å, where Zr had 7 O at 2.05 to 2.27 Å (of which 2 O are now 2.59 to 2.67 Å away), and lies 0.7 Å off the site, and one O atom has moved 1.4 Å towards the defect's site, and two O have formed a bond of 1.35 Å.", "The following capture's numbers are only for information, and aren't settled, since its level may in truth be shallow. At a charge of 0 the defect can capture an electron from the conduction-band bottom, which frees 4.24 eV. The atoms then move, by 1.9 amu^½ Å in mass-weighted distance, and give 1.06 eV to phonons, so the emission peaks at 3.19 eV. Of that relaxation, 0.34 eV is the correction for the cell's size, mostly for the ions' polarisation beyond it. The motion and its forces are only those within the cell. By the forces that set off that motion, the phonons' mean energy is 59 meV, and so the Huang–Rhys factor is 18. That makes the band 0.59 eV wide at half its height in the cold, and 0.65 eV at 300 K. The two states' parabolas cross 2.4 eV up, which is the classical barrier to capture without light. Any error in HSE06's gap passes into these energies. This capture is at the level (0/−1), 0.96 eV above the valence-band top and 4.24 eV below the conduction-band bottom. That isn't among the levels above, since the state at a charge of 0 misses being stable by 0.18 eV where it comes nearest. In that state, with one unpaired electron and 56% of the atoms' spin on one O, it has 6 O at 1.85 to 2.01 Å, where Zr had 7 O at 2.05 to 2.27 Å (of which 1 O is now 2.87 Å away), and lies 0.3 Å off the site.", "The study stops at a charge of +2, though the defect may have more electrons to lose. So a level may be missing, and the formation energy too high where the Fermi level is low.", "At a charge of +2 the last hole lies on the host, is repelled by the defect, and is bound by less than the valence-band top moves from r²SCAN to HSE06, so that charge isn't counted. Whether a charge more positive than +1 is stable isn't known, since that turns on an energy that this method can't give.", "These numbers aren't settled, and are only for information. With the Fermi level at the valence-band top, the formation energy came out at 0.94 eV at a charge of +2. Counted from the valence-band top, the runs put the level (+2/+1) at 0.66 eV.", "O₂ is taken as no richer than at 1000 K and 1 bar, and all else is at 0 K. With the Fermi level less than 1.33 eV below the conduction-band bottom its energy is below zero, so it would form until it had pushed the Fermi level back.", "HSE06 often makes so wide a gap too narrow, by a few tenths of an eV or, in the widest, by over 2 eV, so levels may lie further from one edge or both than is given, and one just inside the true gap may be missed. The edges' error also passes into the formation energies of charged states, and of those with a shallow or localised carrier.", "The chemical potentials rest on energies at 0 K in r²SCAN, by our DFT code, of the elements, the host and any competing phases, each relaxed within its symmetry and searched for lower magnetic states in small cells. Those phases were picked from lists of known and predicted crystals by earlier calculations and learned potentials' estimates, so one may have been missed. Unmeasured cells that seem to be only the host with a little of the guest weren't counted.", "Between the charges +2 and +1 this Al's Bader charge changes by only 0.01 e, so the carriers that make that difference probably lie mostly on the host's atoms.", "Between the charges +1 and −1 this Al's Bader charge changes by only 0.01 e, so the carriers that make that difference probably lie mostly on the host's atoms."], "on HSE06": ["Our DFT code then relaxed the perfect cell and four of the defect's structures in HSE06, on the same lattice. The perfect cell's atoms moved by up to 0.01 Å, which gained 0.04 eV, and the defect's structures were given the same moves beforehand. The valence-band top and the gap of 5.29 eV are HSE06's by our DFT code for the crystal's own cell, whose atoms were relaxed likewise, but on a k-mesh and with its symmetry kept. That widened the gap by 0.08 eV.", "A charge of +2 isn't counted, since in r²SCAN the last carrier at +2 lies on the host, and is repelled by the defect.", "At each structure's end our DFT code searched for a lower electronic state, with the net spin free. The atoms were held in that search, so it can miss a state that is lower only once they have moved. For the states that count it found none more than 0.03 eV lower.", "Last, this hybrid relaxed the defect straight from each supplied structure. At +2 that gave the state that counts, whose gain on relaxing is from there.", "With r²SCAN, VASP also relaxed the states that are stable or nearly so in a larger supercell, of 144 atoms whose images lie 12.5 Å apart, and corrected them likewise. That changed their energies by −0.01 eV at +2, +0.06 eV at +1, +0.02 eV at 0 and +0.03 eV at −1. HSE06 wasn't run in that cell, and its energies at those charges are given the same changes. Any other charge takes the change of the nearest one that was repeated.", "As the Fermi level rises through the gap, the defect's charge seems to go from +2 to +1, then −1. (+2/+1) isn't settled, and came out 0.70 eV above the valence-band top and 4.59 eV below the conduction-band bottom. (+1/−1) lies 1.32 eV above the valence-band top and 3.96 eV below the conduction-band bottom. It takes more than one electron at once (negative U), and there the charge 0 lies 0.37 eV higher.", "Counting from the valence-band top, the study from r²SCAN's energies, in HSE06's gap of 5.21 eV on r²SCAN's structure, has (+2/+1) at 0.66 eV; (+1/−1) at 1.14 eV. Not all of that study's levels are settled.", "At a charge of −1, it has 6 O at 1.87 to 2.16 Å, where Zr had 7 O at 2.05 to 2.27 Å (of which 1 O is now 2.84 Å away). At a charge of +1, it has 6 O at 1.83 to 2.34 Å, where Zr had 7 O at 2.05 to 2.27 Å (of which 1 O is now 2.75 Å away), and lies 0.5 Å off the site, and one O atom has moved 1.1 Å off its site, and two O have formed a bond of 1.47 Å. At a charge of +2, with one unpaired electron and 83% of the atoms' spin on two O, it has 5 O at 1.82 to 1.93 Å, where Zr had 7 O at 2.05 to 2.27 Å (of which 2 O are now 2.61 to 2.73 Å away), and lies 0.7 Å off the site, and one O atom has moved 1.4 Å towards the defect's site, and two O have formed a bond of 1.30 Å.", "The defect's own relaxation in HSE06 gained 0.44 eV at +2, 0.04 eV at +1, 0.13 eV at 0 and 0.01 eV at −1.", "The following capture's numbers are only for information, and aren't settled, since one of its two states isn't counted as stable. At a charge of 0 the defect can capture an electron from the conduction-band bottom, which frees 4.34 eV. The atoms then move, by 2.7 amu^½ Å in mass-weighted distance, and give 1.41 eV to phonons, so the emission peaks at 2.92 eV. Of that relaxation, 0.36 eV is the correction for the cell's size, mostly for the ions' polarisation beyond it. The motion and its forces are only those within the cell. By the forces that set off that motion, the phonons' mean energy is 52 meV, and so the Huang–Rhys factor is 27. That makes the band 0.64 eV wide at half its height in the cold, and 0.73 eV at 300 K. The two states' parabolas cross 1.5 eV up, which is the classical barrier to capture without light. Any error in HSE06's gap passes into these energies. This capture is at the level (0/−1), 0.95 eV above the valence-band top and 4.34 eV below the conduction-band bottom. That isn't among the levels above, since the state at a charge of 0 misses being stable by 0.37 eV where it comes nearest. In that state, with one unpaired electron and 83% of the atoms' spin on one O, it has 6 O at 1.86 to 2.07 Å, where Zr had 7 O at 2.05 to 2.27 Å (of which 1 O is now 2.94 Å away), and lies 0.4 Å off the site.", "The study stops at a charge of +2, though the defect may have more electrons to lose. So a level may be missing where the Fermi level is low.", "HSE06 often makes so wide a gap too narrow, by a few tenths of an eV or, in the widest, by over 2 eV, so levels may lie further from one edge or both than is given, and one just inside the true gap may be missed.", "The search can miss holes that are trapped on separate anions, and the hybrid was given a further start for them only where its notes say so, on one choice of atoms. So a state with several holes may lie lower than any here, by some tenths of an eV or more, which would move or add levels on the valence band's side."], "on DD-RSH-CAM": ["Our DFT code then relaxed the perfect cell and four of the defect's structures in DD-RSH-CAM, on the same lattice. The perfect cell's atoms moved by up to 0.06 Å, which gained 0.17 eV, and the defect's structures were given the same moves beforehand. The valence-band top and the gap of 6.33 eV are DD-RSH-CAM's by our DFT code for the crystal's own cell, whose atoms were relaxed likewise, but on a k-mesh and with its symmetry kept. That widened the gap by 0.17 eV. DD-RSH-CAM's share of exact exchange falls from 100% at short range to 21% at long range, which is the inverse of the crystal's electronic permittivity, and is half way between at 0.3 Å. Where a band edge is made of d levels whose shell isn't full, DD-RSH-CAM's gap can be far too wide: by 1 to 3 eV in the monoxides from MnO to NiO (Liu et al., 2020, J. Phys.: Condens. Matter 32, 015502). In our tests it is 0.7 eV too wide in TiO₂, whose shell is empty, and in LiCoO₂, whose cobalt has no moment, it is 6.5 eV where HSE06 gives 4.2.", "A charge of +2 isn't counted, since in r²SCAN the last carrier at +2 lies on the host, and is repelled by the defect.", "At each structure's end our DFT code searched for a lower electronic state, with the net spin free. The atoms were held in that search, so it can miss a state that is lower only once they have moved. For the states that count it found none more than 0.03 eV lower.", "Last, this hybrid relaxed the defect straight from each supplied structure. At +2 that gave the state that counts, whose gain on relaxing is from there.", "With r²SCAN, VASP also relaxed the states that are stable or nearly so in a larger supercell, of 144 atoms whose images lie 12.5 Å apart, and corrected them likewise. That changed their energies by −0.01 eV at +2, +0.06 eV at +1, +0.02 eV at 0 and +0.03 eV at −1. DD-RSH-CAM wasn't run in that cell, and its energies at those charges are given the same changes. Any other charge takes the change of the nearest one that was repeated.", "As the Fermi level rises through the gap, the defect's charge seems to go from +2 to +1, then −1. (+2/+1) isn't settled, and came out 1.44 eV above the valence-band top and 4.89 eV below the conduction-band bottom. (+1/−1) lies 2.08 eV above the valence-band top and 4.25 eV below the conduction-band bottom. It takes more than one electron at once (negative U), and there the charge 0 lies 0.20 eV higher.", "Counting from the valence-band top, the study from r²SCAN's energies, in HSE06's gap of 5.2 eV, has (+2/+1) at 0.66 eV; (+1/−1) at 1.14 eV. That puts (+2/+1) 4.54 eV and (+1/−1) 4.07 eV below HSE06's conduction-band bottom. Not all of that study's levels are settled.", "At a charge of −1, it has 6 O at 1.86 to 2.21 Å, where Zr had 7 O at 2.05 to 2.30 Å (of which 1 O is now 2.86 Å away). At a charge of +1, it has 6 O at 1.82 to 2.32 Å, where Zr had 7 O at 2.05 to 2.30 Å (of which 1 O is now 2.74 Å away), and lies 0.5 Å off the site, and one O atom has moved 1.2 Å off its site, and two O have formed a bond of 1.44 Å. At a charge of +2, with one unpaired electron and 87% of the atoms' spin on two O, it has 5 O at 1.81 to 1.92 Å, where Zr had 7 O at 2.05 to 2.30 Å (of which 2 O are now 2.63 to 2.74 Å away), and lies 0.7 Å off the site, and one O atom has moved 1.5 Å off its site, and two O have formed a bond of 1.28 Å.", "The defect's own relaxation in DD-RSH-CAM gained 0.59 eV at +2, 0.08 eV at +1, 0.22 eV at 0 and 0.03 eV at −1.", "The following capture's numbers are only for information, and aren't settled, since one of its two states isn't counted as stable. At a charge of 0 the defect can capture an electron from the conduction-band bottom, which frees 4.45 eV. The atoms then move, by 2.7 amu^½ Å in mass-weighted distance, and give 1.54 eV to phonons, so the emission peaks at 2.91 eV. Of that relaxation, 0.37 eV is the correction for the cell's size, mostly for the ions' polarisation beyond it. The motion and its forces are only those within the cell. By the forces that set off that motion, the phonons' mean energy is 52 meV, and so the Huang–Rhys factor is 29. That makes the band 0.67 eV wide at half its height in the cold, and 0.76 eV at 300 K. The two states' parabolas cross 1.4 eV up, which is the classical barrier to capture without light. Any error in DD-RSH-CAM's gap passes into these energies. This capture is at the level (0/−1), 1.88 eV above the valence-band top and 4.45 eV below the conduction-band bottom. That isn't among the levels above, since the state at a charge of 0 misses being stable by 0.20 eV where it comes nearest. In that state, with one unpaired electron and 88% of the atoms' spin on one O, it has 6 O at 1.85 to 2.07 Å, where Zr had 7 O at 2.05 to 2.30 Å (of which 1 O is now 2.97 Å away), and lies 0.4 Å off the site.", "The study stops at a charge of +2, though the defect may have more electrons to lose. So a level may be missing where the Fermi level is low.", "The search can miss holes that are trapped on separate anions, and the hybrid was given a further start for them only where its notes say so, on one choice of atoms. So a state with several holes may lie lower than any here, by some tenths of an eV or more, which would move or add levels on the valence band's side."]}, "run_times": ["HSE06 single point, with a search for lower states, in our DFT code, 2 runs (72 atoms): 16 to 19 s each on one H200.", "HSE06 relaxation, with a search for lower states, in our DFT code, 4 runs (72 atoms): 19 to 26 s each on one H200.", "HSE06 band edges of the host in our DFT code (12 atoms): 12 s on 16 vCPUs (AMD EPYC).", "HSE06 relaxation of the host's own cell in our DFT code (12 atoms): 41 s on 8 vCPUs (AMD EPYC).", "HSE06 band edges of the host in our DFT code (12 atoms): 31 s on 8 vCPUs (Intel Xeon).", "DD-RSH-CAM single point, with a search for lower states, in our DFT code, 2 runs (72 atoms): 19 to 27 s each on one H200.", "DD-RSH-CAM relaxation, with a search for lower states, in our DFT code, 4 runs (72 atoms): 20 to 50 s each on one H200.", "DD-RSH-CAM band edges of the host in our DFT code (12 atoms): 20 s on 16 vCPUs (AMD EPYC).", "DD-RSH-CAM relaxation of the host's own cell in our DFT code (12 atoms): 230 s on 8 vCPUs (Intel Xeon).", "DD-RSH-CAM band edges of the host in our DFT code (12 atoms): 51 s on 8 vCPUs (AMD EPYC).", "HSE06 relaxation, with a search for lower states, in our DFT code (72 atoms): 27 s on one H100.", "DD-RSH-CAM relaxation, with a search for lower states, in our DFT code (72 atoms): 45 s on one H100.", "HSE06 single point of a reference in our DFT code, 2 runs (1 to 2 atoms): 11 to 41 s each on 8 vCPUs (AMD EPYC).", "r²SCAN single point, with a search for lower states, in our DFT code, 4 runs (72 atoms): 57 to 134 s each on 8 vCPUs (AMD EPYC, AMD EPYC 9755).", "r²SCAN single point of a reference in our DFT code, 2 runs (1 to 2 atoms): 3 to 8 s each on 8 vCPUs (AMD EPYC).", "G₀W₀ of the host in our DFT code (12 atoms): 22 s on 16 vCPUs (AMD EPYC).", "G₀W₀ of a doped supercell in our DFT code, 2 runs (72 atoms): 88 to 89 s each on 16 vCPUs (Intel Xeon)."]}